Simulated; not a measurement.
{"formula": "ZnO", "space_group": "P6_3mc", "property": "effective masses", "method": {"name": "r²SCAN without spin–orbit coupling or phonons, as the bare bands' conductivity masses, averaged over each edge's carriers at 300 K", "program": "The DFT code and BoltzTraP2 26.3.1"}, "notes": ["A carrier's mass is the harmonic mean over directions.", "The distance to the next band is the least at one k-point, among the states within 0.1 eV of the edge.", "The remaining notes are on the crystal's structure and ground state.", "The gap of an oxide of Zn, Cd, In or tetravalent Sn in r²SCAN is often half the real one."], "caution": "Some of these results are doubtful; see the notes after them.", "structure": {"cell": {"a": 3.236, "c": 5.21}, "sites": [["Zn", "2b", "1/3", "2/3", 0], ["O", "2b", "1/3", "2/3", 0.3798]], "relaxed_in": "r²SCAN", "starting_structure": "a measured one from the Crystallography Open Database"}, "values": {"electron_mass_mₑ": 0.21, "electron_masses_by_direction_mₑ": {"in the ab plane": 0.21, "along c": 0.2}, "electron_density_of_states_mass_mₑ": 0.2, "effective_density_of_conduction_states_at_300_K_per_cm3": 2.2e+18, "conduction_bottom_at": "Γ", "distance_to_the_next_conduction_band_eV": 4.51, "hole_mass_mₑ": 1.9, "hole_masses_by_direction_mₑ": {"in the ab plane": 1.6, "along c": 2.7}, "hole_density_of_states_mass_mₑ": 2.9, "effective_density_of_valence_states_at_300_K_per_cm3": 1.3e+20, "valence_top_at": "Γ", "distance_to_the_next_valence_band_eV": 0.0}, "measured": ["The measured electron mass is 0.24 mₑ (quoted by Makino et al., arXiv:cond-mat/0503386, 2005).", "Measured: electron mass 0.28 m_e (hexagonal (C6v), single crystal).", "Measured: electron mass 0.28 m_e (single crystal, in the basal plane, bare mass, magnetic field parallel to c, cyclotron resonance).", "Measured: electron mass 0.23 m_e (hexagonal, single crystal, 6.6e+17 carriers per cm³, along c).", "Measured: electron mass 0.28 m_e (wurtzite, along c, 300 K).", "Measured: electron mass 0.27 m_e (hexagonal, 300 K).", "Measured: hole mass 0.59 m_e (wurtzite).", "Measured: hole mass 0.59 m_e (in the basal plane, polaron mass).", "Measured: hole mass 0.59 m_e (wurtzite, along c, B valence band).", "Measured: hole mass 0.59 m_e (wurtzite, single value).", "Measured: hole mass 0.59 m_e (wurtzite, in the basal plane, A valence band).", "Measured: hole mass 0.59 m_e (wurtzite, along c, 300 K)."], "ground_state": {"method": "r²SCAN", "program": "dft", "energy_above_hull_meV_per_atom": 0, "magnetic_order": "none"}, "notes_on_the_results": {"notes": ["Two bands meet at the valence top.", "The gap of these bands, 1.24 eV, is well under HSE06's with spin–orbit coupling, 2.51, so a light band's mass is probably too light."], "on_the_method": {"known_error": "These bands' gap is far from HSE06's, which our tests don't cover, and a light band's mass can then be off by a factor of two or more."}}, "run_times": {"this_property": ["r²SCAN single point with band energies, 6 runs (4 atoms, 245 k-points): from 3 s (bands at 31 k-points) to 14 s (bands at 320 k-points) on 4 vCPUs, summing to 46 s.", "BoltzTraP2, band interpolation and Boltzmann transport (4 atoms, 5 bands, 224 irreducible k-points): 43 s on 4 vCPUs (Intel Xeon).", "Together these used 5.9 vCPU-minutes."]}}